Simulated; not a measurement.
{"step": "Ir(EtCp)(cod)* → Ir(cyclo[CH2CH2CHCHCH2CHCHCH])(EtCp)* + H*", "abbreviations": {"EtCp": "ethylcyclopentadienyl, C7H9", "cod": "1,5-cyclooctadiene, C8H12"}, "face": "Ir(100)", "about": "Part of a network of reactions for the thermal atomic layer deposition of Ir on itself. The slab was cut from the crystal at rev-vdW-DF2's lattice (a = 3.859 Å), and is 7.7 Å thick, with its lowest 60% of atoms held. In rev-vdW-DF2 its surface energy is 22% above that of the lowest face that was tried, (111). In rev-vdW-DF2's tests of this slab with Cl, CO and an adatom, a finer k-mesh than the energies' moved an energy of adsorption by up to 0.009 eV (0.5%), a wider cell (where the site was the same) by 0.02 eV (0.9%), and more held layers by 0.06 eV (3.3%), where the percentages are of those energies' mean size. This face is as it was cut. A real clean Ir(100) takes on a denser, nearly hexagonal top layer, which many adsorbates undo, and which wasn't calculated.", "method": "Plane-wave PAW DFT in our DFT code. rev-vdW-DF2 made the structures and vibrations, from starts that learned potentials proposed, and r²SCAN+rVV10, optB88-vdW and RPBE are single points on those structures. optB88-vdW is close kin to rev-vdW-DF2, so their agreement shows little, and RPBE has no dispersion, so it binds large fragments too weakly. A star marks what is adsorbed. Each fragment is alone in its cell on a clean face, where a film that grows is crowded and rough. Energies are electronic, with no zero-point energy unless they say so. The slab is Ir125, with its lowest 75 atoms held, in a cell of 1.86 nm² by 27.5 Å, with a dipole correction. Its k-mesh is 2×2 shifted for structures and 3×3 shifted for energies, which are extrapolated from a Gaussian smearing of 0.2 eV. Each energy had a search for lower electronic states. rev-vdW-DF2's also tested for a magnet, and the other methods have spin only where it found one. Wavenumbers are with the slab held still, so by the reduced mass the stretch of a bond to one of its atoms is too low, by up to about half where that atom is much the lighter. Reactants and products are each at their lowest found, and apart, from runs that aren't among those timed here. For a metal complex that any cycle doses, a whole silane, H2, O2, O3 and N2O, that is only among the forms in which it lands from the gas. Free molecules and solids were relaxed in rev-vdW-DF2 too, in cells and meshes of their own, and each method has one cutoff for them and the slab. Atoms count as bonded within 1.22 times the sum of their covalent radii plus 0.1 Å, and hollows of different stacking aren't told apart.", "search": "The learned potential PET-MAD began 18 scans and 40 guesses with the bonds half made, and refined the lowest, which it also tried at 24 other places. Another learned potential climbed from 32 copies of the lowest tops. DFT tried 2 of the lowest paths, and a lower one may exist. Moves between sites and conformers are taken to be faster than the step. One calculator jumped between all these structures, which is the likely cause of any warning on its trajectory's energy.", "known_errors": ["Against 15 barriers of small molecules on Ru, Rh, Ir and NiAl, derived from measurements (three are those of functionals that match molecular beams, one of them RPBE), the mean absolute error was 0.41 eV (46% of the mean size) in rev-vdW-DF2, 0.50 (55%) in r²SCAN+rVV10, 0.35 (39%) in optB88-vdW and 0.16 (18%) in RPBE. On average rev-vdW-DF2 put the 7 from the gas 0.56 eV (77%) too low, the 5 splittings on the surface 0.29 eV (31%) too low and the 3 recombinations 0.28 eV (22%) too high. In rev-vdW-DF2, 29 differences between them of over 0.2 eV (0.87 on average) were 58% off, and 86% had the right sign. So rev-vdW-DF2 missed our pass mark (0.2 eV and 25%, with differences under 50% off and 85% right in sign). RPBE met it. Trends between faces are barely tested. No measured case had a halogen, a precursor or a large ligand, or was on Mo or a silicide.", "In all 26 whole reactions that were checked against tabulated enthalpies (of metal halides, carbonyls and RuO₄), all four methods put the way from the gaseous precursor to the film too far uphill, by a mean 1.6 to 1.9 eV a molecule (47% to 57% of the mean size). Their spread doesn't show this error, and how it's shared among the steps is unknown.", "A random 162 steps were searched again on PET-MAD alone, about three times as hard and from another seed. In rev-vdW-DF2 its top was over 0.1 eV lower (about 14% of a typical barrier) in 24, and that much higher in 11. Only 10 of the lower ones were converged saddles that lead to the products, and those were at most 0.5 eV lower.", "As a test of the program alone, VASP made r²SCAN+rVV10 single points on the same structures for 1099 steps of smaller fragments without spin. Its barriers differed from our DFT code's by a mean 0.004 eV (0.6% of their mean size), and by at most 0.03."], "outcome": "The top is a saddle that was converged on DFT's forces, with a negative curvature along its mode. DFT relaxations from its two sides gave the structures before and after it. Those could stop at 0.05 eV/Å, so either may be a shelf and no true minimum.", "top_above_the_reactants_eV": {"r²SCAN+rVV10": 0.46, "optB88-vdW": 0.57, "RPBE": 0.75}, "top_above_the_free_molecule_eV": {"r²SCAN+rVV10": -1.77, "optB88-vdW": -1.27, "RPBE": 0.89, "signs": "differ, but only by RPBE's"}, "reaction_energy_eV": {"rev-vdW-DF2": -3.32, "r²SCAN+rVV10": -3.85, "optB88-vdW": -3.06, "RPBE": -1.67, "range": "2.18 eV, 73% of their mean size (0.79 eV without RPBE)", "signs": "agree"}, "rates": {"about": "By transition-state theory, at kT/h over the highest in free energy of the top and the two sides, with no tunnelling, diffusion or count of equivalent paths. Where two fragments meet, a constant is per site, and is to be multiplied by both coverages. The adsorbate's atoms vibrate harmonically on a rigid slab, with imaginary modes and those under 50 cm⁻¹ raised to that, which understates the entropy of what is loosely bound.", "°C": [200, 300, 400], "forward": {"rev-vdW-DF2_zero_point_change_to_the_top_eV": -0.16, "rev-vdW-DF2_prefactor_over_the_top_at_300_°C_per_s": "4.0e+12", "log10_rate_constant_per_s": {"rev-vdW-DF2": [8.4, 9.2, 9.7], "r²SCAN+rVV10": [9.3, 9.9, 10.4], "optB88-vdW": [8.2, 9.0, 9.6], "RPBE": [6.3, 7.4, 8.2], "range": [3.0, 2.5, 2.2], "range_without_RPBE": [1.1, 0.9, 0.8]}}, "backward": {"rev-vdW-DF2_zero_point_change_to_the_top_eV": 0.1, "rev-vdW-DF2_prefactor_over_the_top_at_300_°C_per_s": "1.1e+14", "log10_rate_constant_per_s": {"rev-vdW-DF2": [-28.1, -20.7, -15.6], "r²SCAN+rVV10": [-32.9, -24.7, -18.9], "optB88-vdW": [-25.7, -18.7, -13.8], "RPBE": [-12.8, -8.1, -4.8], "range": [20.1, 16.6, 14.1], "range_without_RPBE": [7.2, 6.0, 5.1]}}, "from_the_gas": {"about": "Of an ideal gas that is trapped at every collision, and then either leaves or takes this step, on 15 sites a nm².", "collisions_per_site_and_s_at_10_Pa": [4100.0, 3700.0, 3400.0], "log10_chance_per_collision": {"rev-vdW-DF2": [0.0, 0.0, 0.0], "r²SCAN+rVV10": [0.0, 0.0, 0.0], "optB88-vdW": [0.0, 0.0, 0.0], "RPBE": [-13.6, -12.2, -11.1], "range": [13.6, 12.2, 11.1], "range_without_RPBE": [0.0, 0.0, 0.0]}}}, "in_rev-vdW-DF2": {"apart": {"Ir(EtCp)(cod)*": "C to 1 Ir (×3)", "Ir(cyclo[CH2CH2CHCHCH2CHCHCH])(EtCp)*": "Ir to 4 Ir; C to 1 Ir (×8)", "H*": "H to 2 Ir"}, "along_the_path": {"before": {"eV_against_the_top_on_the_structures_mesh": -0.19, "parting_C25–H26_Å": 1.14, "bonded": "C to 1 Ir"}, "top": {"eV_against_the_top_on_the_structures_mesh": 0.0, "parting_C25–H26_Å": 1.41, "bonded": "C to 1 Ir (×2); H to 1 Ir"}, "after": {"eV_against_the_top_on_the_structures_mesh": -0.67, "parting_C25–H26_Å": 2.49, "bonded": "C to 1 Ir (×2); H to 2 Ir"}}, "at_the_top": {"bonds_to_the_slab_Å": {"C25–Ir(s)": [2.35], "H26–Ir(s)": [1.71], "C28–Ir(s)": [2.15]}, "own_bonds_Å": {"C2–C6": 1.53, "Ir1–C9": 2.31, "C6–C9": 1.49, "Ir1–C10": 2.21, "C9–C10": 1.43, "Ir1–C12": 2.17, "C10–C12": 1.45, "Ir1–C14": 2.26, "C12–C14": 1.43, "Ir1–C16": 2.29, "C9–C16": 1.44, "C14–C16": 1.43, "Ir1–C18": 2.15, "Ir1–C20": 2.14, "C18–C20": 1.43, "C20–C22": 1.51, "C22–C25": 1.54, "Ir1–C28": 2.29, "C25–C28": 1.51, "Ir1–H29": 1.85, "C28–H29": 1.23, "Ir1–C30": 2.12, "C28–C30": 1.48, "C30–C32": 1.52, "C18–C35": 1.53, "C32–C35": 1.54}, "bader_charge_e": 0.43, "bader_charges_e": {"Ir1": 0.59, "C2": 0.02, "C6": 0.06, "C9": -0.06, "C10": -0.1, "C12": -0.11, "C14": -0.08, "C16": -0.1, "C18": -0.08, "C20": -0.08, "C22": 0.05, "C25": -0.1, "C28": -0.2, "C30": -0.09, "C32": 0.05, "C35": 0.05}, "work_function_eV": {"clean": 5.81, "with_it": 4.12}, "d_band_centre_of_the_bonded_atoms_when_clean_eV": -2.03, "largest_move_of_a_slab_atom_Å": 0.09, "wavenumbers_cm-1": "715i 22 36 44 61 68 78 90 115 131 154 174 205 208 216 244 282 302 312 335 358 369 392 419 444 488 517 543 572 590 605 637 660 670 701 751 769 793 804 816 817 830 842 863 880 883 891 899 923 948 964 973 983 995 998 1011 1026 1033 1036 1047 1073 1078 1127 1137 1165 1186 1194 1205 1208 1233 1248 1268 1275 1296 1299 1310 1329 1338 1343 1347 1360 1376 1406 1415 1421 1426 1436 1439 1456 1461 1789 1893 2853 2885 2895 2928 2932 2945 2958 2959 2982 2987 2998 3006 3012 3014 3025 3028 3128 3141 3156", "structure_Å": "Ir1 0.00 0.00 4.04; C2 -1.18 4.59 3.78; H3 -0.25 4.91 3.26; H4 -1.10 4.88 4.84; H5 -2.01 5.15 3.32; C6 -1.41 3.08 3.62; H7 -1.50 2.85 2.54; H8 -2.36 2.79 4.09; C9 -0.28 2.28 4.19; C10 -0.24 1.66 5.48; H11 -1.03 1.68 6.22; C12 1.06 1.02 5.64; H13 1.40 0.49 6.52; C14 1.82 1.28 4.45; H15 2.84 0.95 4.25; C16 0.98 2.01 3.56; H17 1.24 2.32 2.54; C18 -0.78 -1.63 5.20; H19 -0.70 -1.35 6.25; C20 0.45 -2.02 4.57; H21 1.35 -2.06 5.20; C22 0.52 -2.95 3.38; H23 1.55 -2.89 2.96; H24 0.38 -4.01 3.68; C25 -0.52 -2.58 2.31; H26 0.41 -3.05 1.35; H27 -1.47 -3.10 2.47; C28 -0.73 -1.09 2.16; H29 0.36 -0.53 2.30; C30 -1.77 -0.43 2.96; H31 -2.18 0.49 2.53; C32 -2.81 -1.24 3.72; H33 -3.48 -0.52 4.22; H34 -3.44 -1.81 3.02; C35 -2.15 -2.15 4.78; H36 -2.06 -3.19 4.42; H37 -2.80 -2.21 5.67; Ir(s) -0.71 -3.29 0.08; Ir(s) -0.69 -0.53 0.08"}}, "notes": ["Ir(EtCp)(cod)* is taken as it lands from the gas, with no full bond from its Ir to the slab. A form with one may be much lower, and may be the one in which it lands on another face.", "Whatever has over nine atoms other than H is in a wider cell than the rest. Each energy is taken against its own cell's clean slab.", "In RPBE the reactant lies above the free molecule at this structure, so that method's rates here mean little."], "doubts": ["Some of these results are doubtful; see the notes after them."], "notes_on_the_results": {"doubts": ["Ir(cyclo[CH2CH2CHCHCH2CHCHCH])(EtCp)* has a ring that lies on the slab, and holds its Ir by only one carbon, so it's well on the way to splitting."]}, "run_times": ["a search for a fragment's poses with the learned potential PET-MAD (162 atoms): 2,033 s on 16 vCPUs (AMD EPYC).", "a search for a step's saddles with the learned potential PET-MAD (162 atoms): 3,668 s on 16 vCPUs (AMD EPYC).", "rev-vdW-DF2 search for a saddle and its ends in our DFT code, with the learned potential PET-MAD choosing the steps (162 atoms): 8,243 s on 16 vCPUs (Intel Xeon).", "rev-vdW-DF2 relaxation of a slab in our DFT code (125 atoms): 186 s on 16 vCPUs (Intel Xeon).", "a run of our DFT code that needed more memory, 2 runs (125 to 162 atoms): 277 to 365 s each on 16 vCPUs (AMD EPYC, Intel Xeon).", "rev-vdW-DF2 single point on a slab in our DFT code, with a search for lower electronic states, 2 runs (125 to 162 atoms): 667 to 1,316 s each on 32 vCPUs (Intel Xeon).", "r²SCAN+rVV10 single point on a slab in our DFT code, with a search for lower electronic states, 2 runs (125 to 162 atoms): 524 to 1,126 s each on 16 vCPUs (AMD EPYC, Intel Xeon).", "optB88-vdW single point on a slab in our DFT code, with a search for lower electronic states, 2 runs (125 to 162 atoms): 178 to 237 s each on 16 vCPUs (AMD EPYC, Intel Xeon).", "RPBE single point on a slab in our DFT code, with a search for lower electronic states, 2 runs (125 to 162 atoms): 165 to 180 s each on 16 vCPUs (AMD EPYC).", "rev-vdW-DF2 single point on a slab in our DFT code, with a search for lower electronic states (125 atoms): 92 s on 16 vCPUs (AMD EPYC).", "searches for saddles and their ends with a learned potential, and not DFT (162 atoms): 29 s on one shared H100.", "rev-vdW-DF2 force constants of an adsorbate by finite differences in our DFT code, 7 runs (162 atoms): 1,613 to 5,361 s each on 16 vCPUs (AMD EPYC, Intel Xeon)."]}